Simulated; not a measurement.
{"fragment": "SiI3OC(CH3)(CHC(CH3)(O))", "formula": "SiC5H7O2I3", "face": "PtSi(011)", "about": "Part of a network of reactions for the thermal atomic layer deposition of PtSi on itself. The slab was cut from the crystal at rev-vdW-DF2's lattice (a = 5.657, b = 3.626, c = 5.967 Å), and is 8.2 Å thick, with its lowest 50% of atoms held and Si outermost. In rev-vdW-DF2 it had the lowest surface energy of 37 endings of 9 low-index faces that aren't polar, each in its smallest cell, at chemical potentials midway between those of the film's equilibria with its two neighbouring solids. In rev-vdW-DF2's tests of this slab with Cl, CO and an adatom, a finer k-mesh than the energies' moved an energy of adsorption by up to 0.02 eV (1.4%), and more held layers by 0.11 eV (9.7%), where the percentages are of those energies' mean size.", "method": "Plane-wave PAW DFT. rev-vdW-DF2 made the structures and vibrations, from starts that learned potentials proposed, and r²SCAN+rVV10, optB88-vdW and RPBE are single points on those structures. optB88-vdW is close kin to rev-vdW-DF2, so their agreement shows little, and RPBE has no dispersion, so it binds large fragments too weakly. A star marks what is adsorbed. Each fragment is alone in its cell on a clean face, where a film that grows is crowded and rough. Energies are electronic, with no zero-point energy unless they say so. The slab is Pt48Si48, with its lowest 48 atoms held, in a cell of 1.58 nm² by 27.5 Å, with a dipole correction. Its k-mesh is 2×2 shifted for structures and 2×2 shifted for energies, which are extrapolated from a Gaussian smearing of 0.2 eV. Each energy had a search for lower electronic states. rev-vdW-DF2's also tested for a magnet, and the other methods have spin only where it found one. Free molecules and solids were relaxed in rev-vdW-DF2 too, in cells and meshes of their own, and each method has one cutoff for them and the slab. Atoms count as bonded within 1.22 times the sum of their covalent radii plus 0.1 Å, and hollows of different stacking aren't told apart. Wavenumbers are with the slab held still, so by the reduced mass the stretch of a bond to one of its atoms is too low, by up to about half where that atom is much the lighter.", "search": "The learned potential PET-MAD relaxed 112 starts, which were made by bringing the free molecule down onto the face, so a form that lies behind a barrier isn't among them. It then tried 96 changes to the lowest. Another learned potential relaxed 144 more starts. DFT relaxed 4 of the proposed structures.", "known_errors": ["Against 9 binding energies of H, O and small molecules on Ru, Rh and Ir, derived from measurements, the mean absolute error was 0.33 eV (29% of the mean size) in rev-vdW-DF2, 0.49 (43%) in r²SCAN+rVV10, 0.33 (29%) in optB88-vdW and 0.29 (25%) in RPBE. In rev-vdW-DF2, all of them were too strong. RPBE's error is mostly that of NH₃ and two alkanes, which it binds too weakly or not at all. In rev-vdW-DF2, 7 differences between them of over 0.2 eV (0.61 on average) were 25% off, and 100% had the right sign. So rev-vdW-DF2 missed our pass mark (0.2 eV and 25%, with differences under 50% off and 85% right in sign). Trends between faces are barely tested. No measured case had a halogen, a precursor or a large ligand, or was on Mo or a compound.", "A random 75 early fragments were searched again, about three times as hard and from another seed. In rev-vdW-DF2 that found a state over 0.1 eV lower (3% of a mean formation energy) in 6 of them, by at most 0.8 eV. The larger ones among them had had about 50 to 65 starts on PET-MAD, where later ones have 112."], "first_starts_that_became_something_else_on_PET-MAD": {"cyclo[C(CH3)CHC(CH3)OSiI2O]* + I*": 9, "cyclo[C(CH3)CHC(CH3)OSiIO]* + 2 I*": 2}, "adsorption_energy_eV": {"reaction": "SiI3OC(CH3)(CHC(CH3)(O))(g) → SiI3OC(CH3)(CHC(CH3)(O))*", "rev-vdW-DF2": -2.74, "r²SCAN+rVV10": -3.2, "optB88-vdW": -2.94, "RPBE": -0.89, "range": "2.31 eV, 95% of their mean size (0.46 eV without RPBE)", "signs": "agree"}, "formation_energy_eV": {"reaction": "5 CH4(g) + 2 H2O(g) + SiH4(g) + 3 HI(g) → SiI3OC(CH3)(CHC(CH3)(O))* + 12 H2(g)", "rev-vdW-DF2": 0.17, "r²SCAN+rVV10": 0.3, "optB88-vdW": -0.25, "RPBE": 3.54, "range": "3.79 eV, 356% of their mean size (0.55 eV without RPBE)", "signs": "differ"}, "desorption": {"about": "Whole, by detailed balance with an ideal gas, assuming that every collision sticks with no barrier, on 15 sites a nm². It may react sooner. The adsorbate's atoms vibrate harmonically on a rigid slab, with imaginary modes and those under 50 cm⁻¹ raised to that, which understates the entropy of what is loosely bound.", "°C": [200, 300, 400], "rev-vdW-DF2_zero_point_change_on_adsorbing_eV": 0.0, "free_energy_of_adsorption_at_10_Pa_eV": {"rev-vdW-DF2": [-1.16, -0.83, -0.51], "r²SCAN+rVV10": [-1.61, -1.29, -0.96], "optB88-vdW": [-1.36, -1.03, -0.71], "RPBE": [0.69, 1.02, 1.34]}, "log10_rate_constant_per_s": {"rev-vdW-DF2": [-8.8, -3.8, -0.3], "r²SCAN+rVV10": [-13.6, -7.8, -3.7], "optB88-vdW": [-10.9, -5.6, -1.8], "RPBE": [10.9, 12.5, 13.5], "range": [24.5, 20.3, 17.2], "range_without_RPBE": [4.8, 4.0, 3.4]}}, "in_rev-vdW-DF2": {"bonded": "O to 1 Si; C to 1 Si", "bonds_to_the_slab_Å": {"O6–Si(s)": [1.67], "C9–Si(s)": [1.98]}, "own_bonds_Å": {"C1–C5": 1.49, "C5–O6": 1.38, "C5–C7": 1.35, "C7–C9": 1.5, "C9–C10": 1.52, "C9–O14": 1.45, "O14–Si15": 1.63, "Si15–I16": 2.48, "Si15–I17": 2.46, "Si15–I18": 2.46}, "bader_charge_e": -1.32, "bader_charges_e": {"C1": 0.04, "C5": 0.48, "O6": -1.36, "C7": -0.04, "C9": -0.08, "C10": 0.01, "O14": -1.36, "Si15": 2.13, "I16": -0.43, "I17": -0.41, "I18": -0.45}, "work_function_eV": {"clean": 5.07, "with_it": 4.71}, "largest_move_of_a_slab_atom_Å": 0.1, "wavenumbers_cm-1": "14 15 22 37 43 46 70 72 77 101 122 131 154 179 202 233 250 270 291 326 347 377 399 410 500 524 612 648 684 795 876 922 975 1014 1019 1025 1071 1151 1161 1297 1354 1359 1410 1422 1424 1436 1603 2919 2929 2974 2998 3015 3038 3069", "poses_and_their_eV_above_it_on_the_structures_mesh": [["O to 1 Si; C to 1 Si; I to 1 Si", 0.0], ["O to 1 Si; C to 1 Si", 0.0], ["O to 1 Si; C to 1 Si; I to 1 Si", 0.12]], "structure_Å": "C1 0.00 0.00 2.73; H2 0.56 0.62 3.46; H3 -0.88 -0.43 3.23; H4 -0.33 0.67 1.92; C5 0.89 -1.06 2.18; O6 2.02 -0.53 1.58; C7 0.65 -2.39 2.31; H8 -0.29 -2.64 2.79; C9 1.47 -3.57 1.88; C10 1.09 -4.84 2.63; H11 1.22 -4.71 3.72; H12 1.70 -5.69 2.29; H13 0.03 -5.09 2.45; O14 2.89 -3.31 1.98; Si15 3.97 -3.18 3.20; I16 5.25 -5.29 3.31; I17 5.51 -1.36 2.59; I18 2.96 -2.68 5.39; Si(s) 2.27 -0.48 -0.07; Si(s) 1.12 -3.76 -0.06"}, "run_times": ["a search for a fragment's poses with the learned potential PET-MAD (114 atoms): 1,779 s on 16 vCPUs (Intel Xeon).", "relaxations with a learned potential, and not DFT (114 atoms): 67 s on one shared H100.", "rev-vdW-DF2 relaxation of a slab, 5 runs (96 to 114 atoms): 43 to 1,008 s each on 16 vCPUs (AMD EPYC, Intel Xeon).", "rev-vdW-DF2 single point on a slab, with a search for lower electronic states, 4 runs (96 to 114 atoms): 36 to 480 s each on 16 vCPUs (AMD EPYC, Intel Xeon).", "r²SCAN+rVV10 single point on a slab, with a search for lower electronic states, 2 runs (96 to 114 atoms): 139 to 211 s each on 16 vCPUs (AMD EPYC).", "optB88-vdW single point on a slab, with a search for lower electronic states, 2 runs (96 to 114 atoms): 39 to 50 s each on 16 vCPUs (AMD EPYC).", "RPBE single point on a slab, with a search for lower electronic states, 2 runs (96 to 114 atoms): 25 to 60 s each on 16 vCPUs (AMD EPYC, Intel Xeon).", "rev-vdW-DF2 force constants of an adsorbate by finite differences in the DFT code, 3 runs (114 atoms): 2,307 to 3,556 s each on 16 vCPUs (Intel Xeon)."]}